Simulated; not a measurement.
{"formula": "Mg2Cu", "space_group": "Fddd", "property": "Seebeck coefficient against doping and temperature", "of": {"carriers": "holes"}, "method": {"name": "Boltzmann equation at a constant relaxation time, on HSE06's bands with spin–orbit coupling, as our own script fitted them to its levels and r²SCAN's", "program": "The DFT code and BoltzTraP2 26.3.1", "known_error": "In our tests on five undoped semimetals at 300 K, it had the wrong sign in two, and missed the measured coefficients by 8 to 79 μV/K, while it gave another, Fe₂VAl, a false gap of about 1 eV. In later tests with the DFT code on ScAs and WSi₂, whose bands overlap by over 1 eV, it had the right signs, and missed their small coefficients by up to 7 μV/K. Our only test on a doped crystal whose bands overlap by over 0.1 eV in r²SCAN was Cu₃SbSe₄, which is really a semiconductor, and there it missed measured coefficients by up to 370 μV/K."}, "notes": ["Each mass is that of one parabolic band with as many holes and the same conductivity or Seebeck coefficient. Those are of the holes alone, and count the undoped crystal's own among them.", "The values without an axis are for grains of all orientations side by side.", "While one sign of carrier conducts, the coefficient depends on how the relaxation time changes with energy, and not on its length. The second set of values has scattering in proportion to the density of states, which in doped crystals missed measurements by more, nearly always falling short, and sometimes had the wrong sign. Among undoped semimetals it had the measured sign in CoSi, NbP, NbAs, TaAs and ScAs, but on r²SCAN's bands not in Fe₂VAl.", "Doping only moves the Fermi level in the static crystal's bands, which is crude at 10²¹ per cm³. Phonon drag and polarons are left out, and whether the crystal can be so doped or so heated isn't calculated."], "caution": "Some of these results are doubtful; see the notes after them.", "values": {"seebeck_coefficient_microvolt_per_K": null}, "structure": {"origin_choice": 2, "cell": {"a": 5.221, "b": 8.96, "c": 18.2}, "sites": [["Mg", "16f", 0.125, 0.2909, 0.125], ["Mg", "16g", 0.125, 0.125, 0.5413], ["Cu", "16g", 0.125, 0.125, 0.2515]], "relaxed_in": "r²SCAN", "starting_structure": "a measured one from the Crystallography Open Database"}, "ground_state": {"method": "r²SCAN", "program": "dft", "energy_above_hull_meV_per_atom": 0, "magnetic_order": "none"}, "notes_on_the_results": {"notes": ["The interpolation misses further points by about 42 meV and puts a band edge 93 meV beyond every calculated level, which is more than our check allows. So the figures are only a guide, and aren't counted as this crystal's values.", "The bands are r²SCAN's, corrected by a fit to HSE06's own levels at 50 k-points. Near the edges the fit misses a point that is left out of it by about 15 meV, on average.", "The bands have an overlap of 1.93 eV, against an overlap of 1.53 eV in r²SCAN with spin–orbit coupling. A narrow gap or an overlap can change much with the method, and these results with it. HSE06 was made self-consistent on a thin k-mesh, which can widen a narrow gap by about 0.05 eV.", "Within 0.3 eV of their top, the valence bands have maxima at a point near k = (0.19, 0, 0.21) (4 valleys), at a point near k = (0.06, 0.2, 0.99) (4 valleys, 0.22 eV lower) and at a point near k = (0.18, 0.99, 0.2) (4 valleys, 0.29 eV lower). Here k is in the reciprocal axes of the conventional cell. Near the valence band's top the fit misses one of HSE06's own levels by 27 meV, so a valley there may be only the fit's, and the holes' masses and coefficients may be well off. Valleys with a barrier of under 15 meV between them count as one.", "BoltzTraP2 interpolated the bands from 768 k-points that symmetry leaves distinct, and misses further points in and around the overlap by about 42 meV.", "If the real crystal has a gap, even HSE06 may leave it too narrow or closed, since the structure was relaxed without one, which can move the bonds that set it.", "The undoped crystal's own electrons and holes change the coefficient by 10 μV/K or more up to 10²¹ per cm³ at 300 K, up to 10²¹ at 600 K and up to 10²¹ at 900 K, and the second set's often at heavier doping and lower temperature too. Those values, of which some even have their sign reversed, hang on the overlap, and on giving electrons and holes the same relaxation time.", "The undoped values hang on the overlap, and the coefficient above all on the assumption that electrons and holes have the same relaxation time. At 900 K the two sets disagree even in its sign, so the bands alone don't settle it.", "The highest power factor is sought among the dopings of 10¹⁷ to 10²¹ per cm³ that give the coefficient the carriers' own sign, and leave the Fermi level within 0.5 eV of the overlap. At 300, 600 and 900 K it is still rising at one of those limits. At 300, 600 and 900 K its coefficient is under 100 μV/K in size, so the carriers' own conduction of heat would leave a poor thermoelectric."]}, "run_times": {"this_property": ["r²SCAN+SOC single point with band energies, 13 runs (12 atoms, 256 k-points): from 20 s (bands at 8 k-points) to 54 s (bands at 79 k-points) on 16 vCPUs (AMD EPYC), summing to 8.2 min.", "Gaussian-process model of a hybrid's correction to the bands, 4 runs: 1 to 2 s each on 4 vCPUs (AMD EPYC), summing to 7 s.", "HSE06+SOC single point with band energies, 4 runs (12 atoms, 21 k-points, light settings): from 6.4 min (bands at 9 k-points) to 8.8 min (bands at 12 k-points) on 16 vCPUs (AMD EPYC), summing to 30 min.", "BoltzTraP2, band interpolation and Boltzmann transport (12 atoms, 13 bands, 768 irreducible k-points): 25 s on 4 vCPUs (AMD EPYC).", "BoltzTraP2, band interpolation and search for valleys (12 atoms, 13 bands, 768 irreducible k-points): 22 s on 4 vCPUs (AMD EPYC).", "Together these used 10 vCPU-hours."]}}